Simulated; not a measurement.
{"formula": "NaNdSe2", "space_group": "R-3m", "property": "surface energy and band edges", "of": {"face": "(1 0 -1 4)", "termination": "NaNdSe2, with NaNdSe2 at 3.00 Å beneath it as cut"}, "method": {"name": "r²SCAN+rVV10 on a slab, with HSE06 for the band edges that are marked so", "program": "our DFT code", "known_error": "In our tests on ten faces, ionisation energies were on average 0.4 eV off in HSE06 and 0.8 in r²SCAN, and up to 1.1 and 1.7 too low (MgO), and seven faces' affinities 0.3 and 0.4 eV off on average, and up to 0.9 and 1.2; the surface energy is untested."}, "notes": ["The cut breaks 5.6 Na–Se (3.03 Å) and 5.6 Nd–Se (2.96 Å) bonds per nm², for the two new faces together.", "The band edges leave out the 4f levels of Nd, which may really lie in the gap and set the ionisation energy or the affinity.", "The slab is bare and stoichiometric. A learned potential (PET-OMat) chose its cut and starting positions, from which r²SCAN+rVV10 relaxed it, with its middle held. A reconstruction may have been missed.", "The remaining notes are on the crystal's structure and ground state.", "Nd is calculated as trivalent, with its 4f electrons held in the core, so their moment and levels are left out. Its PAW file is pslibrary's, regenerated with an added f projector that was set by agreement with VASP.", "The gap in r²SCAN+rVV10 is usually too narrow, but the 4f levels that are left out, above all Pr's and Tb's, can really lie inside a wide gap, and make the real one narrower still."], "structure": {"cell": {"a": 4.248, "c": 20.638}, "sites": [["Na", "3a", 0, 0, 0], ["Nd", "3b", 0, 0, 0.5], ["Se", "6c", 0, 0, 0.2468]], "relaxed_in": "r²SCAN+rVV10", "starting_structure": "a calculated one from the Materials Project", "slab": {"atoms": 28, "thickness_A": 21.0, "surface_cell": {"a": 4.25, "b": 8.45, "gamma": 90.0}}}, "values": {"surface_energy_J_per_m2": 0.53, "ionisation_energy_eV": 5.26, "electron_affinity_eV": 3.18, "ionisation_energy_hse06_eV": 5.5, "electron_affinity_hse06_eV": 2.98, "gap_at_face_eV": 2.08, "tensile_surface_stress_averaged_over_directions_N_per_m": 0.6, "outer_atoms_move_out_from_slab_middle_A": {"Se": 0.04, "Na": -0.02, "Nd": -0.16}}, "ground_state": {"method": "r²SCAN+rVV10", "program": "our DFT code", "energy_above_hull_meV_per_atom": 0, "magnetic_order_without_4f_moments": "none"}, "run_times": {"this_property": ["The learned potential PET-OMat, first guess at the structure, which DFT may not use (4 atoms): 7 s on 4 vCPUs (AMD EPYC).", "The learned potential PET-OMat, screening and relaxations of candidate slabs, 3 runs (at most 128 atoms): from 18 s (1 face) to 1.8 min (13 faces) on 16 vCPUs, summing to 2.6 min.", "Our DFT code, r²SCAN+rVV10 relaxation in a fixed cell, 6 runs (cell with vacuum): from 16 s (16 atoms, 12 k-points, 5 steps) to 49 s (48 atoms, 6 k-points, 4 steps) on 16 vCPUs, summing to 2.9 min.", "Our DFT code, r²SCAN+rVV10 single point, 7 runs: from 10 s (4 atoms, 135 k-points) to 51 s (20 atoms, 15 k-points, cell with vacuum) on 4 vCPUs (Intel Xeon), summing to 3.0 min.", "Our DFT code, r²SCAN+rVV10 single point, 5 runs (cell with vacuum): from 11 s (32 atoms, 4 k-points) to 35 s (48 atoms, 9 k-points) on 16 vCPUs, summing to 1.7 min.", "Our DFT code, r²SCAN+rVV10 single point with band energies, 3 runs (cell with vacuum): from 32 s (24 atoms, 15 k-points, bands at 26 k-points) to 1.9 min (48 atoms, 9 k-points, bands at 20 k-points) on 16 vCPUs (Intel Xeon), summing to 3.0 min.", "Our DFT code, r²SCAN+rVV10 single point with band energies, 2 runs (4 atoms, bands at 1 k-point): 7 s (64 k-points) and 8 s (108 k-points) on 4 vCPUs (Intel Xeon).", "Our DFT code, HSE06 single point with band energies (4 atoms, 108 k-points, bands at 1 k-point): 11 s on 16 vCPUs (AMD EPYC).", "Our DFT code, HSE06 single point, 3 runs (cell with vacuum): from 2.3 min (20 atoms, 6 k-points) to 27 min (32 atoms, 4 k-points) on 16 vCPUs (Intel Xeon), summing to 32 min.", "Together these used 12 vCPU-hours.", "These runs were for 3 cuts of its faces together."]}}